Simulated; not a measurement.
{"formula": "K2CuGa3Se6", "space_group": "C2/c", "property": "relaxed structure and ground state", "method": {"name": "revPBE+D3", "program": "dft", "in_general": "The crystal is relaxed with density functional theory in a plane-wave PAW code, using revPBE+D3, with spin. That is revPBE, a GGA functional, with the D3(BJ) correction for dispersion forces. DFT starts from a learned potential's guess (PET-MAD or PET-OMat) where that lies near the starting structure, and from the starting structure too where the guess goes far. A few collinear magnetic orders are tried wherever a moment survives, and the relaxation keeps the starting symmetry unless such an order lowers it. All this is at 0 K, for perfectly ordered crystals, without zero-point energy, spin–orbit coupling or a Hubbard U."}, "structure": {"cell": {"a": 10.935, "b": 10.954, "c": 20.78, "beta": 97.63}, "sites": [["K", "8f", 0.0818, 0.1879, 0.0795], ["K", "8f", 0.1676, 0.4367, 0.4204], ["Cu", "8f", 0.2506, 0.3128, 0.25], ["Ga", "4e", 0, 0.0585, 0.25], ["Ga", "4e", 0, 0.5668, 0.25], ["Ga", "8f", 0.0336, 0.1877, 0.8805], ["Ga", "8f", 0.2174, 0.437, 0.6199], ["Se", "8f", 0.0876, 0.2988, 0.5484], ["Se", "8f", 0.0991, 0.4307, 0.1807], ["Se", "8f", 0.1162, 0.0556, 0.68], ["Se", "8f", 0.1337, 0.1949, 0.3192], ["Se", "8f", 0.1523, 0.3197, 0.8198], ["Se", "8f", 0.1901, 0.0759, 0.9517]], "relaxed_in": "revPBE+D3", "starting_structure": "a measured one from the Crystallography Open Database", "before_relaxation": {"space_group": "C2/c", "cell": {"a": 11.031, "b": 11.05, "c": 20.808, "beta": 97.71}, "sites": [["K", "8f", 0.0847, 0.1906, 0.0797], ["K", "8f", 0.1667, 0.4371, 0.4196], ["Cu", "8f", 0.2499, 0.3129, 0.2504], ["Ga", "4e", 0, 0.0569, 0.25], ["Ga", "4e", 0, 0.5678, 0.25], ["Ga", "8f", 0.0323, 0.1871, 0.8809], ["Ga", "8f", 0.2174, 0.4381, 0.6202], ["Se", "8f", 0.0854, 0.302, 0.5499], ["Se", "8f", 0.101, 0.4343, 0.1808], ["Se", "8f", 0.1129, 0.0582, 0.6795], ["Se", "8f", 0.1355, 0.1903, 0.3184], ["Se", "8f", 0.1479, 0.3168, 0.8204], ["Se", "8f", 0.1862, 0.0725, 0.9505]]}}, "values": {"volume_Å3_per_atom": 25.7, "density_g_per_cm3": 4.44, "formation_energy_eV_per_atom": -0.778, "band_gap_eV": 1.38, "least_direct_gap_eV": 1.38, "magnetic_order": "none"}, "measured": ["Measured at an unlisted temperature: a = 11.031 Å, b = 11.050 Å, c = 20.808 Å and β = 97.71° (Ma et al., Inorganic Chemistry, 2003; COD 4313156). The relaxed volume is 1.9% smaller. In the measured cell, the relaxed fractional coordinates put every atom within 0.07 Å of its measured place."], "notes_on_the_results": {"notes": ["Relaxed K₂CuGa₃Se₆: space group C2/c, 48 atoms in the primitive cell, 25.70 Å³ per atom, 4.44 g/cm³", "Neighbours: K1 and K2 have 7 Se at 3.26 to 3.71 Å [1 more Se at 4.13 Å]. Cu has 4 Se (2 at 2.40 and 2 at 2.42 Å) [CuSe₄ tetrahedron, angles 105 to 117°]. Ga1, Ga2, Ga3 and Ga4 have 4 Se at 2.40 to 2.44 Å [GaSe₄ tetrahedron, angles 103 to 118°]. Se1 and Se6 have 2 Ga at 2.44 Å (105° apart) and 3 K (2 at 3.26 to 3.28 and 1 at 3.71 Å). Se2, Se3, Se4 and Se5 have 2 Ga at 2.40 to 2.43 Å, 1 Cu at 2.40 to 2.42 Å and 2 K at 3.35 to 3.38 Å. The shortest Ga–Ga distance is 3.80 Å, Cu–Ga 3.82 Å and K–K 3.86 Å.", "Formation energy: −0.778 eV per atom, from bcc K (space group Im-3m), fcc Cu (space group Fm-3m), α-Ga (space group Cmce) and trigonal Se (space group P3_121).", "Magnetism: no moments survive from a start with parallel spins.", "Band gap (revPBE+D3): 1.38 eV, direct, at Γ."]}, "run_times": {"this_calculation": ["The learned potential PET-MAD, first guess at the structure, which DFT may not use (48 atoms): 14 s on 4 vCPUs (AMD EPYC).", "revPBE+D3 single point, 2 runs (48 atoms): 37 s (9 k-points, spin-polarised) and 39 s (36 k-points) on 16 vCPUs (AMD EPYC).", "revPBE+D3 relaxation (48 atoms, 9 k-points, 5 steps): 22 s on 16 vCPUs (AMD EPYC).", "revPBE+D3 single point with band energies, 4 runs (48 atoms, 9 k-points): from 16 s (bands at 12 k-points) to 32 s (bands at 32 k-points) on 16 vCPUs (AMD EPYC), summing to 93 s.", "s-dftd3, D3 dispersion energies at several volumes (48 atoms): 1 s on 4 vCPUs (AMD EPYC).", "Together these used 52 vCPU-minutes."]}}